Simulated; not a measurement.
{"formula": "Mg2SiO4", "space_group": "Pnma", "property": "the elastic constants, and the bulk, shear and Young's moduli", "method": {"name": "small strains, starting from the crystal as relaxed in revPBE+D3", "program": "our DFT code", "run_in": "revPBE+D3", "as_run": ["Our DFT code strained the relaxed crystal, in revPBE+D3."], "in_general": "The cell is strained slightly along each independent direction, its atoms are relaxed, and the elastic constants are read from the stresses, in the ground state's own method and magnetic order. The moduli are Hill's means for a dense polycrystal at 0 K. They say how a perfect crystal gives at first, and nothing of when it yields or breaks. Our DFT code, VASP or ABINIT gives the forces and stresses, and our own scripts fit the constants to them. Outside our DFT code they also relax the atoms, and they correct VASP's stress for its cutoff."}, "notes": ["Our DFT code strained the relaxed crystal, in revPBE+D3."], "structure": {"cell": {"a": 10.173, "b": 5.983, "c": 4.769}, "sites": [["Mg", "4a", 0, 0, 0], ["Mg", "4c", 0.2231, 0.25, 0.4901], ["Si", "4c", 0.4059, 0.25, 0.9255], ["O", "4c", 0.0547, 0.25, 0.723], ["O", "4c", 0.4083, 0.25, 0.2663], ["O", "8d", 0.1639, 0.5315, 0.2749]], "relaxed_in": "revPBE+D3", "starting_structure": "a measured one from the Crystallography Open Database"}, "values": {"bulk_modulus_in_GPa": 126, "shear_modulus_in_GPa": 80, "Young's_modulus_in_GPa": 198}, "notes_on_the_results": {"notes": ["Elastic constants in GPa (atoms relaxed under strains of about 1%, x along a and y in the plane of a and b): C₁₁ = 195, C₁₂ = 70.4, C₁₃ = 67.1, C₂₂ = 227, C₂₃ = 68.0, C₃₃ = 316, C₄₄ = 79.8, C₅₅ = 81.7, C₆₆ = 68.1.", "A polycrystal, by Hill's mean: bulk modulus 126 GPa, shear modulus 80.2 GPa, Young's modulus 198 GPa, Poisson's ratio 0.24."]}, "run_times": {"this_calculation": ["Our DFT code, revPBE+D3 relaxation in a fixed cell for the elastic constants, 7 runs (28 atoms, 90 k-points): from 3 s (1 step) to 21 s (5 steps) on 16 vCPUs (AMD EPYC), summing to 1.8 min."]}}